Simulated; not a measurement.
{"formula": "Na3CePr2S6", "space_group": "C2/m", "property": "magnetic ground state among collinear orders", "method": {"name": "r²SCAN+rVV10", "program": "our DFT code", "known_error": "On compounds of Ce, Yb and the actinides in our tests, it told rightly whether a magnet has a net moment or is an antiferromagnet in 29 of 41, and gave moments to 30 of 43 that have no magnetic order. Its competing phases and elements may have used any of our builds. Put on one zero, their energies agreed within 0.13 meV per atom in nine of ten, but about one magnetic run in fifty ended in another state."}, "notes": ["The moments are spins alone, and a site's is that within a sphere whose radius is about 0.4 of its atom's shortest bond.", "Pr is calculated as trivalent, with its 4f electrons held in the core, so their moment and levels are left out. Its PAW file is pslibrary's, regenerated with an added f projector that was set by agreement with VASP.", "r²SCAN leaves the 4f electron of trivalent Ce at the Fermi level, which can make an insulator a metal. A partly filled 4f shell has several states in r²SCAN, and a calculation can end in one that is up to 0.1 eV per atom above the lowest.", "Beside the open 4f shell of trivalent Ce, Eu or Yb, the gap in r²SCAN+rVV10 usually opens at the 4f levels, and was 4 to 8 times too narrow in our tests on five oxides.", "The moment on Ce is the spin alone, without the orbital moment, which opposes the spin and is usually larger."], "caution": "Some of these results are doubtful; see the notes after them.", "values": {"magnetic_order_without_the_4f_moments_of_Pr": "ferromagnetic", "kind_of_order_is_decided_in_this_method": false, "net_moment_without_the_4f_moments_of_Pr_μB_per_formula_unit": 1.0, "magnetisation_without_the_4f_moments_of_Pr_T": 0.04, "site_moments_without_the_4f_moments_of_Pr_μB": {"Ce": 0.99}, "list_of_orders": [{"order": "parallel spins", "energy_meV_per_magnetic_atom": 0}, {"order": "spins opposed in all of the Ce–Ce pairs at 7.00 Å and none at 7.18 Å", "energy_meV_per_magnetic_atom": 0.0}, {"order": "spins opposed in none of the Ce–Ce pairs at 7.00 Å and 2/3 at 7.18 Å", "energy_meV_per_magnetic_atom": 0.4}, {"order": "spins opposed in all of the Ce–Ce pairs at 7.00 Å and 2/3 at 7.18 Å", "energy_meV_per_magnetic_atom": 0.4}]}, "structure": {"cell": {"a": 7.181, "b": 12.439, "c": 7.002, "beta": 109.99}, "sites": [["Na", "2a", 0, 0, 0], ["Na", "4g", 0, 0.3334, 0], ["Ce", "2d", 0, 0.5, 0.5], ["Pr", "4h", 0, 0.1667, 0.5], ["S", "4i", 0.2471, 0, 0.7384], ["S", "8j", 0.2457, 0.3338, 0.7387]], "relaxed_in": "r²SCAN+rVV10", "starting_structure": "a calculated one from the Alexandria database"}, "ground_state": {"method": "r²SCAN+rVV10", "program": "our DFT code", "energy_above_hull_meV_per_atom": 0}, "notes_on_the_results": {"notes": ["By their coarse meshes of k-points, the list's energies can be several meV off.", "The magnetic order is undecided, since the lowest states are too close to rank with confidence. One of them has opposed spins and no net moment, and the values are for another. The spins lie 7.0 Å or more apart and hardly couple, so they would be paramagnetic at all but the lowest temperatures.", "This is the lowest state found from seven collinear starts. The list's distances and energies, per Ce, are from rougher runs with fewer k-points, on the structure relaxed from parallel spins. With the full k-points, and relaxed only where that promised a gain, the best other state lies within 0.1 meV per Ce of it. The list leaves out the state without moments, which lies at +623."]}}